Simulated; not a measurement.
{"step": "OSiO* → SiO* + O*", "face": "RhAl(110)", "about": "Part of a survey of atoms and small clusters of C, B, Si and P, some with N or O, which a precursor or co-reactant might leave in the thermal atomic layer deposition of RhAl on itself. The slab was cut from the crystal at rev-vdW-DF2's lattice (a = 2.990 Å), and is 6.4 Å thick, with its lowest 50% of atoms held and Al and Rh outermost. In rev-vdW-DF2 it had the lowest surface energy of 8 endings of 5 low-index faces that aren't polar, each in its smallest cell, at chemical potentials midway between those of the film's equilibria with its two neighbouring solids. In rev-vdW-DF2's tests of this slab with Cl, CO and an adatom, a finer k-mesh than the energies' moved an energy of adsorption by up to 0.04 eV (2.3%), a wider cell (where the site was the same) by 0.009 eV (0.5%), and more held layers by 0.06 eV (3.7%), where the percentages are of those energies' mean size.", "method": "Plane-wave PAW DFT in our DFT code. rev-vdW-DF2 made the structures and vibrations, from starts that learned potentials proposed, and r²SCAN+rVV10, optB88-vdW and RPBE are single points on those structures. optB88-vdW is close kin to rev-vdW-DF2, so their agreement shows little, and RPBE has no dispersion, so it binds large fragments too weakly. A star marks what is adsorbed. Each fragment is alone in its cell on a clean face, where a film that grows is crowded and rough. Energies are electronic, with no zero-point energy unless they say so. The slab is Al32Rh32, with its lowest 32 atoms held, in a cell of 1.01 nm² by 22.5 Å, with a dipole correction. Its k-mesh is 2×2 shifted for structures and 3×3 for energies, which are extrapolated from a Gaussian smearing of 0.2 eV. Each energy had a search for lower electronic states. rev-vdW-DF2's also tested for a magnet, and the other methods have spin only where it found one. Wavenumbers are with the slab held still, so by the reduced mass the stretch of a bond to one of its atoms is too low, by up to about half where that atom is much the lighter. Reactants and products are each at their lowest found, and apart, from runs that aren't among those timed here. Atoms count as bonded within 1.22 times the sum of their covalent radii plus 0.1 Å, and hollows of different stacking aren't told apart.", "search": "The learned potential PET-MAD began 18 scans and 40 guesses with the bonds half made, and refined the lowest, which it also tried at 24 other places. Another learned potential climbed from 32 copies of the lowest tops. DFT tried 3 of the lowest paths, and a lower one may exist. Moves between sites and conformers are taken to be faster than the step. One calculator jumped between all these structures, which is the likely cause of any warning on its trajectory's energy.", "known_errors": ["Against 15 barriers of small molecules on Ru, Rh, Ir and NiAl, derived from measurements (three are those of functionals that match molecular beams, one of them RPBE), the mean absolute error was 0.41 eV (46% of the mean size) in rev-vdW-DF2, 0.50 (55%) in r²SCAN+rVV10, 0.35 (39%) in optB88-vdW and 0.16 (18%) in RPBE. On average rev-vdW-DF2 put the 7 from the gas 0.56 eV (77%) too low, the 5 splittings on the surface 0.29 eV (31%) too low and the 3 recombinations 0.28 eV (22%) too high. In rev-vdW-DF2, 29 differences between them of over 0.2 eV (0.87 on average) were 58% off, and 86% had the right sign. So rev-vdW-DF2 missed our pass mark (0.2 eV and 25%, with differences under 50% off and 85% right in sign). RPBE met it. Trends between faces are barely tested. No measured case had a halogen, a precursor or a large ligand, or was on Mo or a silicide.", "No measured case had B, Si, P, a bare cluster or a C–C scission, and the error in an energy of formation grows with each atom.", "A random 162 steps were searched again on PET-MAD alone, about three times as hard and from another seed. In rev-vdW-DF2 its top was over 0.1 eV lower (about 14% of a typical barrier) in 24, and that much higher in 11. Only 10 of the lower ones were converged saddles that lead to the products, and those were at most 0.5 eV lower.", "As a test of the program alone, VASP made r²SCAN+rVV10 single points on the same structures for 1099 steps of smaller fragments without spin. Its barriers differed from our DFT code's by a mean 0.004 eV (0.6% of their mean size), and by at most 0.03."], "outcome": "The top is a saddle that was converged on DFT's forces, with a negative curvature along its mode. DFT relaxations from its two sides gave the structures before and after it. Those could stop at 0.05 eV/Å, so either may be a shelf and no true minimum.", "top_above_the_reactants_eV": {"rev-vdW-DF2": 0.91, "r²SCAN+rVV10": 0.98, "optB88-vdW": 0.94, "RPBE": 1.28, "range": "0.37 eV, 36% of their mean size (0.07 eV without RPBE)"}, "reaction_energy_eV": {"rev-vdW-DF2": 0.43, "r²SCAN+rVV10": 0.42, "optB88-vdW": 0.46, "RPBE": 0.64, "range": "0.22 eV, 45% of their mean size (0.04 eV without RPBE)", "signs": "agree"}, "rates": {"about": "By transition-state theory, at kT/h over the highest in free energy of the top and the two sides, with no tunnelling, diffusion or count of equivalent paths. Where two fragments meet, a constant is per site, and is to be multiplied by both coverages. The adsorbate's atoms vibrate harmonically on a rigid slab, with imaginary modes and those under 50 cm⁻¹ raised to that, which understates the entropy of what is loosely bound.", "°C": [200, 300, 400], "forward": {"rev-vdW-DF2_zero_point_change_to_the_top_eV": -0.05, "rev-vdW-DF2_prefactor_over_the_top_at_300_°C_per_s": "3.9e+12", "log10_rate_constant_per_s": {"rev-vdW-DF2": [3.3, 5.0, 6.1], "r²SCAN+rVV10": [2.6, 4.4, 5.7], "optB88-vdW": [3.0, 4.7, 5.9], "RPBE": [-0.6, 1.7, 3.4], "range": [3.9, 3.3, 2.7], "range_without_RPBE": [0.7, 0.6, 0.4]}}, "backward": {"rev-vdW-DF2_zero_point_change_to_the_top_eV": -0.02, "rev-vdW-DF2_prefactor_over_the_top_at_300_°C_per_s": "4.9e+12", "log10_rate_constant_per_s": {"rev-vdW-DF2": [7.7, 8.6, 9.2], "r²SCAN+rVV10": [7.0, 8.0, 8.7], "optB88-vdW": [7.7, 8.6, 9.2], "RPBE": [6.1, 7.3, 8.1], "range": [1.6, 1.3, 1.1], "range_without_RPBE": [0.7, 0.6, 0.5]}}}, "in_rev-vdW-DF2": {"apart": {"OSiO*": "O to 1 Al (×2); Si to 2 Al and 2 Rh", "O*": "O to 2 Al and 1 Rh", "SiO*": "O to 1 Al; Si to 2 Al and 2 Rh"}, "along_the_path": {"before": {"eV_against_the_top_on_the_structures_mesh": -0.57, "parting_O1–Si2_Å": 1.63, "bonded": "O to 1 Al (×2); Si to 2 Al and 1 Rh"}, "top": {"eV_against_the_top_on_the_structures_mesh": 0.0, "parting_O1–Si2_Å": 2.37, "bonded": "O to 2 Al and 1 Rh; Si to 1 Al and 2 Rh; O to 1 Al and 1 Rh"}, "after": {"eV_against_the_top_on_the_structures_mesh": -0.28, "parting_O1–Si2_Å": 3.28, "bonded": "O to 2 Al and 1 Rh; Si to 2 Al and 2 Rh; O to 1 Al"}}, "at_the_top": {"bonds_to_the_slab_Å": {"O1–Al(s)": [1.82, 1.87], "O1–Rh(s)": [2.29], "Si2–Rh(s)": [2.32, 3.02], "Si2–Al(s)": [2.64], "O3–Al(s)": [1.89], "O3–Rh(s)": [2.29]}, "own_bonds_Å": {"Si2–O3": 1.67}, "bader_charge_e": -1.7, "bader_charges_e": {"O1": -1.5, "Si2": 1.33, "O3": -1.53}, "work_function_eV": {"clean": 5.05, "with_it": 4.95}, "d_band_centre_of_the_bonded_atoms_when_clean_eV": -1.61, "largest_move_of_a_slab_atom_Å": 0.25, "wavenumbers_cm-1": "163i 127 198 258 288 383 406 526 731", "structure_Å": "O1 0.00 0.00 1.13; Si2 -2.18 0.50 1.91; O3 -2.36 -1.13 1.55; Al(s) 0.42 1.41 0.06; Al(s) -1.10 -1.16 0.16; Rh(s) 1.50 -1.11 -0.19; Rh(s) -2.26 1.55 -0.16; Rh(s) -3.87 -0.91 -0.15"}}, "run_times": ["a search for a fragment's poses with the learned potential PET-MAD (67 atoms): 373 s on 16 vCPUs (AMD EPYC).", "a search for a step's saddles with the learned potential PET-MAD (67 atoms): 255 s on 16 vCPUs (AMD EPYC).", "rev-vdW-DF2 search for a saddle and its ends in our DFT code, with the learned potential PET-MAD choosing the steps (67 atoms): 2,077 s on 16 vCPUs (Intel Xeon).", "rev-vdW-DF2 relaxation of a slab in our DFT code (64 atoms): 21 s on 16 vCPUs (AMD EPYC).", "rev-vdW-DF2 single point on a slab in our DFT code, with a search for lower electronic states, 3 runs (64 to 67 atoms): 12 to 171 s each on 16 vCPUs (AMD EPYC, Intel Xeon).", "r²SCAN+rVV10 single point on a slab in our DFT code, with a search for lower electronic states, 2 runs (64 to 67 atoms): 55 to 126 s each on 16 vCPUs (AMD EPYC, Intel Xeon).", "optB88-vdW single point on a slab in our DFT code, with a search for lower electronic states, 2 runs (64 to 67 atoms): 19 to 28 s each on 16 vCPUs (AMD EPYC).", "RPBE single point on a slab in our DFT code, with a search for lower electronic states, 2 runs (64 to 67 atoms): 16 to 28 s each on 16 vCPUs (AMD EPYC, Intel Xeon).", "searches for saddles and their ends with a learned potential, and not DFT (67 atoms): 17 s on one shared H100.", "rev-vdW-DF2 force constants of an adsorbate by finite differences in our DFT code (67 atoms): 456 s on 16 vCPUs (Intel Xeon)."]}